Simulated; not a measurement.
{"formula": "CrAl2", "space_group": "Pnma", "property": "magnetocrystalline anisotropy and orbital moments", "method": {"name": "r²SCAN with spin–orbit coupling, in the projected form, by second variation, summed by tetrahedra, without the spins' canting", "program": "dft", "known_error": "On 20 ferromagnetic metals in our tests, given their measured structures and orders, it had the measured easy direction for 16 and the anisotropy constant within a factor of two for 10, but another order can reverse its sign. r²SCAN has no unique form for spins that can tilt. On 60 random magnets with small cells, in the DFT code but with smearing, older PAW data and coarser k-meshes, the spin–orbit part in its multicollinear form, which we trust less, differed from the projected form's by a median of 21%, and had the other sign for 6."}, "notes": ["These values belong to the calculated collinear order, which may well not be the real one, and another order would have others.", "In the calculated order, spins are opposed in all of the Cr–Cr pairs at 2.83 Å and in none at 3.79 Å. The real crystal's pattern can be another.", "The anisotropy is for 0 K, and includes the dipolar energy. We haven't tested the orbital moments against measurements.", "An element's sites are numbered as they come in the structure.", "The remaining notes are on the crystal's structure and ground state.", "r²SCAN puts the magnetic metals Cr, Fe and Co too low in energy beside many of their compounds, so one that has been made can seem unstable, most of all where that element is among its competing phases.", "r²SCAN can give a metal moments that are too large, or that the real one lacks, and can choose the wrong order.", "r²SCAN's large moments on Cr made several metals' volumes over 5% too large in our tests."], "values": {"anisotropy_constant_MJ_per_m3": 0.0004, "anisotropy_energy_meV_per_magnetic_atom": 0.0001, "hard_axis": "c", "direction_is_clear_of_the_k_point_error": false, "orbital_moments_μB": {"spins along a": {"Cr": -0.009}, "spins along b": {"Cr": -0.01}}}, "structure": {"cell": {"a": 5.493, "b": 3.855, "c": 8.367}, "sites": [["Cr", "4c", 0.1218, 0.25, 0.0942], ["Al", "4c", 0.1276, 0.25, 0.7577], ["Al", "4c", 0.1281, 0.25, 0.4228]], "relaxed_in": "r²SCAN", "starting_structure": "a calculated one from the Alexandria database"}, "ground_state": {"method": "r²SCAN", "program": "dft", "energy_above_hull_meV_per_atom": 64, "magnetic_order": "antiferromagnetic"}, "notes_on_the_results": {"notes": ["Spin–orbit coupling is added to the collinear state by second variation. In r²SCAN the spin moments within atomic spheres are Cr ±2.96, Al1 ±0.08 μB.", "The easiest direction comes out as a. Spins along b cost 0.0001 meV per magnetic atom more, and along c, the hardest, 0.0229. The barrier between the first two is K = 0.0004 MJ/m³, to within about 0.0228 from the k-points and how they are summed. K is too near its error, so which direction is easier isn't settled.", "In meV per magnetic atom, the energy along b less that along a is made of −0.0092 from spin–orbit coupling in second variation with smearing, +0.0009 from removing the smearing and +0.0084 from the dipolar fields between the atoms (without a sample's shape). Half the change in each element's spin–orbit energy is Cr −0.0085, Al −0.0008. That splits what two elements cause together equally between them, and would add up to the first part if second order were exact.", "Orbital moments are means over a site's atoms, projected on orthogonalised (Löwdin) atomic orbitals, in second variation, and positive where parallel to the atom's spin.", "The dipolar part is summed over the spin density of the run without spin–orbit coupling. It leaves out each atom's field on itself, taking an atom to be all the points that lie nearest to it. With touching spheres as the atoms, it would be +0.0086 meV per magnetic atom, in place of +0.0084.", "In its projected form, r²SCAN sees the spin density only along the direction that is being tested, so a tilt of the spins away from that direction has no exchange field. Symmetry lets the spins cant when they lie along some of these directions. The projected form leaves out the energy of that canting, which can exceed the whole anisotropy, and reverse its sign.", "The finest k-mesh has 2,048 points. The directions' energies are summed on it by tetrahedra, which have no smearing but converge more slowly with the k-mesh. The density, the spin and orbital moments and the elements' shares have a Gaussian smearing of 0.1 eV. The PAW data and the cutoff, of 528 eV, are the defaults of the DFT code."]}, "run_times": {"this_property": ["r²SCAN single point (12 atoms, 256 k-points, spin-polarised): 95 s on 4 vCPUs (Intel Xeon).", "NumPy and SciPy, dipolar sum over the spin density: 17 s on 4 vCPUs (Intel Xeon).", "r²SCAN single point with force-theorem magnetic anisotropy, continued from the converged state (12 atoms, 256 k-points, 2,048-point k-mesh for the non-self-consistent bands, spin-polarised): 13 min on 4 vCPUs (Intel Xeon).", "Together these used 61 vCPU-minutes."]}}